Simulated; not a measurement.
{"formula": "CsCuHgF6", "space_group": "Imma", "property": "effective masses", "method": {"name": "r²SCAN without spin–orbit coupling or phonons, as the bare bands' conductivity masses, averaged over each edge's carriers at 300 K", "program": "The DFT code and BoltzTraP2 26.3.1"}, "notes": ["A carrier's mass is the harmonic mean over directions.", "The distance to the next band is the least at one k-point, among the states within 0.1 eV of the edge.", "Spin–orbit coupling on its heavy atoms can change the masses markedly.", "The moments are held in their order, which a real crystal may have lost at 300 K. Another order, even of nearly the same energy, can halve or double a heavy mass.", "Coordinates of k are in the reciprocal axes of the conventional cell.", "The remaining notes are on the crystal's structure and ground state.", "r²SCAN can choose the wrong magnetic order, or give one to a crystal that really has none."], "caution": "Some of these results are doubtful; see the notes after them.", "values": {"electron_mass_mₑ": 3.1, "electron_masses_by_direction_mₑ": {"along a": 1.1, "along b": 29, "along c": 33}, "electron_density_of_states_mass_mₑ": 7.6, "effective_density_of_conduction_states_at_300_K_per_cm3": 5.3e+20, "conduction_bottom_at": "zone-boundary point k = (0.5, 0, 0.5)", "distance_to_the_next_conduction_band_of_its_spin_eV": 0.43, "hole_mass_mₑ": 2.6, "hole_masses_by_direction_mₑ": {"along b": 1.2, "along c": 4.6, "along a": 7.2}, "hole_density_of_states_mass_mₑ": 4.1, "effective_density_of_valence_states_at_300_K_per_cm3": 2.1e+20, "valence_top_at": "zone-boundary point k = (0.5, 0, 0.5)", "distance_to_the_next_valence_band_of_its_spin_eV": 0.46}, "structure": {"cell": {"a": 7.475, "b": 7.714, "c": 10.282}, "sites": [["Cs", "4e", 0, 0.25, 0.5997], ["Cu", "4c", 0.25, 0.25, 0.25], ["Hg", "4a", 0, 0, 0], ["F", "4e", 0, 0.25, 0.228], ["F", "4e", 0, 0.25, 0.8967], ["F", "16j", 0.2384, 0.0781, 0.3793]], "relaxed_in": "r²SCAN", "starting_structure": "a calculated one from the Alexandria database"}, "ground_state": {"method": "r²SCAN", "program": "dft", "energy_above_hull_meV_per_atom": 0, "magnetic_order": "antiferromagnetic"}, "notes_on_the_results": {"notes": ["The valence band comes within 0.02 eV of its top at the zone-boundary point k = (0.5, 0, 0.5) too.", "The gap of these bands, 1.03 eV, is well under HSE06's, 2.73, but HSE06 can overstate the gaps of such compounds, so either may be the nearer.", "The remaining notes are on the crystal's structure and ground state.", "Without a U, the gap in r²SCAN of a compound with moments on an open d shell can be several times too narrow."], "on_the_method": {"known_error": "We have no test on magnets or on bands as narrow as its electrons', whose masses depend strongly on the functional, and whose real carriers often hop as small polarons."}}, "run_times": {"this_property": ["r²SCAN single point with band energies, 6 runs (18 atoms, 5×5×5 k-mesh, spin-polarised): from 25 s (bands at 57 k-points) to 80 s (bands at 320 k-points) on 16 vCPUs (Intel Xeon), summing to 4.5 min.", "BoltzTraP2, band interpolation and Boltzmann transport (18 atoms, 6 bands, 564 irreducible k-points): 5 s on 4 vCPUs (Intel Xeon).", "Together these used 72 vCPU-minutes."]}}